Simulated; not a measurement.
{"formula": "BaCrSeO6", "space_group": "C2", "property": "magnetic ordering temperature, exchange couplings and magnons", "method": {"name": "r²SCAN fit to collinear orders' energies, with a classical Monte Carlo", "program": "The DFT code and UppASD 6.0.2", "known_error": "On insulators in our tests, it came within a quarter of the measured ordering temperature for 8 of 17, and was mostly too high."}, "notes": ["These values belong to the calculated collinear order, which may well not be the real one, and another order would have others.", "The couplings are from the energies of collinear orders, with the relaxed crystal held. 20 runs were made, in cells of up to 36 atoms. The k-meshes have 40 to 90 points.", "The model leaves out anisotropy, which can hold a collinear order against a small gain.", "The Curie–Weiss temperature is much rougher than an ordering temperature, and can have the wrong sign where couplings compete.", "A coupling's neighbours are the number of such pairs that an atom of its first site has, on average.", "With the same couplings, quantum spins S would have mean-field and Curie–Weiss temperatures (S + 1)/S times as large as these classical ones.", "For Cr, Mn, Fe and Ni, r²SCAN's couplings are about 1.2 to 2.2 times too strong (judging by Alaei et al., arXiv:2504.15764). Classical spins order too low, which partly hides that in the temperature.", "The remaining notes are on the crystal's structure and ground state.", "r²SCAN can choose the wrong magnetic order, or give one to a crystal that really has none."], "caution": "Some of these results are doubtful; see the notes after them.", "values": {"neel_temperature_K": null, "mean_field_temperature_K": null, "curie_weiss_temperature_K": -44, "model_keeps_the_order": false, "magnon_bandwidth_meV": null, "mean_spins_with_what_they_induce_μB": {"Cr": 2.0}, "chief_couplings": [{"pair": "Cr–Cr", "distance_Å": 4.94, "neighbours": 4, "spins": "half opposed", "J_meV": -1.45}, {"pair": "Cr–Cr", "distance_Å": 5.05, "neighbours": 2, "spins": "opposed", "J_meV": -2.9}, {"pair": "Cr–Cr", "distance_Å": 7.65, "neighbours": 4, "spins": "half opposed", "J_meV": 0.05}]}, "structure": {"cell": {"a": 5.05, "b": 8.49, "c": 5.776, "beta": 91.51}, "sites": [["Ba", "2a", 0, 0, 0], ["Cr", "2b", 0, 0.6727, 0.5], ["Se", "2b", 0, 0.3296, 0.5], ["O", "4c", 0.1106, 0.4887, 0.68], ["O", "4c", 0.183, 0.1935, 0.6797], ["O", "4c", 0.2078, 0.8007, 0.6839]], "relaxed_in": "r²SCAN", "starting_structure": "a calculated one from the Alexandria database"}, "ground_state": {"method": "r²SCAN", "program": "dft", "energy_above_hull_meV_per_atom": 149, "magnetic_order": "antiferromagnetic"}, "notes_on_the_results": {"notes": ["They are fitted to E = −Σ J e·e over pairs of unit vectors, so a positive J favours parallel spins. There are 7 couplings, out to 7.8 Å, which take in those of longer bonds. Of the couplings, 4 are too small to tell from none, and taken as none. The fit misses the energies by 0.02 meV per spin, where those energies span 8.9 meV per spin.", "All of one atom's couplings add up to: Cr +5.81 meV. In such a sum each counts as positive where it favours this order. In the model, parallel spins lie 8.6 meV per spin above this order, with the structure held.", "Cooled in UppASD, the model ends in a spiral or canted state, 0.46 meV per spin below this order. That gain is 13.6% of the cooled state's energy. In that state the Cr–Cr pairs at 4.94 Å that are parallel in this order have a mean cosine of −0.22, and the Cr–Cr pairs at 4.94 Å that are opposed in this order have a mean cosine of −0.26.", "In a classical Monte Carlo (UppASD) the cooled state orders at 8.9 K, against 26 K in mean field. Since that state isn't the collinear order that was calculated, neither of its temperatures is given as a value.", "The remaining notes are on the crystal's structure and ground state.", "Without a U, the gap in r²SCAN of a compound with moments on an open d shell can be several times too narrow."]}, "run_times": {"this_property": ["r²SCAN single point, 20 runs (spin-polarised): from 13 s (18 atoms, 80 k-points) to 59 s (36 atoms, 48 k-points) on 16 vCPUs (AMD EPYC), summing to 9.9 min.", "UppASD, classical Heisenberg Monte Carlo temperature scan with the model's ground state (2 spins and 10 couplings per cell, supercells of some thousands of spins): 23 s on 16 vCPUs (Intel Xeon).", "Together these used 2.8 vCPU-hours."]}}